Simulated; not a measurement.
{"formula": "La2Pt3P", "space_group": "Fmmm", "property": "optical response and colour of a metal", "method": {"name": "r²SCAN", "program": "dft", "known_error": "In our tests on 21 metals, its reflectance near 633 nm missed the measured one by 4 percentage points in the median, but by 19 to 28 in copper, TiN and AuAl₂, and in an earlier test by 38 in VN."}, "notes": ["The spectrum is that of independent particles, without local fields or spin–orbit coupling. The free electrons' damping isn't calculated, but taken as 0.1 eV. The transitions between bands are smeared by 0.1 eV, and their lifetimes, which would smooth peaks and dips, are left out.", "A reflectance is a flat surface's at normal incidence, and the colour is that of its mirror reflection in daylight. They and ε are means over polarisations. The film is free-standing and has that mean ε, and the sunlight is AM1.5G. The sphere is far smaller than the wavelength, and a value for a range is a mean over photon energy.", "r²SCAN misplaces the f levels of La, so the transitions from or to them are unreliable.", "The lowest plasmon is taken as the first energy at which ε₁ rises through zero with an ε₂ under 2, or under 5 if that zero is sharp. The strongest peak of energy loss can lie far higher. Over 8 eV ε₁ often grazes zero, so the plasmon can be many eV wide, and another zero could have counted. Its energy hasn't been tested against measurement."], "values": {"unscreened_plasma_energy_of_free_electrons_eV": 2.17, "least_unscreened_plasma_energy_over_polarisations_eV": 2.04, "polarisation_of_plasmon_and_onset": "along c", "lowest_plasmon_eV": 13.02, "interband_onset_eV": null, "reflectance_percent": {"450 nm": 45, "550 nm": 45, "633 nm": 53, "650 nm": 53}, "permittivity_at_633_nm": {"ε1": -1.3, "ε2": 19}, "interband_ε2": {"0.5 eV": 38, "0.75 eV": 49, "1 eV": 38, "1.25 eV": 34, "1.5 eV": 24, "2 eV": 18, "3 eV": 13, "5 eV": 8.6}, "plasmonic_quality_−ε1/ε2_at_633_nm": 0.07, "colour_CIELAB": {"L*": 74, "a*": 6, "b*": 2, "C*": 6}, "sunlight_absorbed_by_an_opaque_piece_percent": 47, "daylight_through_a_10_nm_film_percent": 32, "width_of_hyperbolic_range_eV": 0.0, "absorption_of_a_small_sphere_in_water_um2_per_um3": {"400 to 700 nm": 15, "700 to 1350 nm": 4.7}, "mean_interband_ε2_from_800_to_2500_nm": 38}, "structure": {"cell": {"a": 8.139, "b": 8.664, "c": 15.043}, "sites": [["La", "8f", 0.25, 0.25, 0.25], ["La", "8g", 0.2391, 0, 0], ["Pt", "8i", 0, 0, 0.1763], ["Pt", "16m", 0, 0.2357, 0.4123], ["P", "8i", 0, 0, 0.3342]], "relaxed_in": "r²SCAN", "starting_structure": "a calculated one from the Alexandria database"}, "ground_state": {"method": "r²SCAN", "program": "dft", "energy_above_hull_meV_per_atom": 27, "magnetic_order": "none"}, "notes_on_the_results": {"notes": ["The free electrons' plasma energy is 2.17 eV (2.0 along a, 2.1 along b and 2.3 along c). The plasmon is given for light polarised along c, where the crystal conducts best. That polarisation's ε₁ first rises through zero at 0.35 eV, but with an ε₂ of 57 that is too damped to count as a plasmon. The lowest zero that is sharp, or has little loss, is the plasmon at 13.02 eV.", "Up to 8 eV, the mean ε₂ of the transitions between bands has a local peak of 49 at 0.7 eV. For light polarised along c, the ε₂ of the transitions between bands is already over 1 at 0.3 eV, the lowest energy that is looked at, so no onset is given. A clear window, in which it stays under 1 just above the plasmon, is looked for only where the plasmon lies under 5 eV.", "At 633 nm, by axis, ε is 1.5 + 13i along a, −4.2 + 18i along b and −1.1 + 25i along c. Depending on the polarisation, it reflects 45% along a, 57% along b and 58% along c, a contrast of 14 points by the unrounded values.", "The absorption of a small sphere of it in water has no strong, clear peak between 0.5 and 5 eV, but rises to 54 μm² per μm³ by 5 eV. The sphere's plasmon needs ε₁ near −3.5 and a small ε₂.", "From 1.15 eV to 5.35 eV, ε₁ is negative for one polarisation and positive for another, and that is the widest of several such stretches. But to count as hyperbolic it has to be larger in size than ε₂ in both, and no such range is 0.05 eV wide. Within that stretch it comes nearest at 1.36 eV, where ε is 16 + 21i along a, −7.6 + 36i along b and −11 + 32i along c.", "The remaining notes are on the crystal's structure and ground state.", "Spin–orbit coupling takes the ground state's density of states at the Fermi level from 0.39 to 0.28 per eV per atom."]}, "run_times": {"this_property": ["r²SCAN single point with independent-particle optics (12 atoms, 243 k-points, 153 empty bands, k·p interpolation between the k-points): 32 min on 4 vCPUs (AMD EPYC 9R45)."]}}